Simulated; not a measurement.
{"formula": "PdBiAs2", "space_group": "C2/m", "property": "optical response and colour of a metal", "method": {"name": "r²SCAN", "program": "dft", "known_error": "In our tests on 21 metals, its reflectance near 633 nm missed the measured one by 4 percentage points in the median, but by 19 to 28 in copper, TiN and AuAl₂, and in an earlier test by 38 in VN."}, "notes": ["The spectrum is that of independent particles, without local fields or spin–orbit coupling. The free electrons' damping isn't calculated, but taken as 0.1 eV. The transitions between bands are smeared by 0.1 eV, and their lifetimes, which would smooth peaks and dips, are left out.", "A reflectance is a flat surface's at normal incidence, and the colour is that of its mirror reflection in daylight. They and ε are means over polarisations. The film is free-standing and has that mean ε, and the sunlight is AM1.5G. The sphere is far smaller than the wavelength, and a value for a range is a mean over photon energy. The dip is the lowest clear local minimum from 390 to 750 nm, and its place is only rough.", "The lowest plasmon is taken as the first energy at which ε₁ rises through zero with an ε₂ under 2, or under 5 if that zero is sharp. The strongest peak of energy loss can lie far higher. Over 8 eV ε₁ often grazes zero, so the plasmon can be many eV wide, and another zero could have counted. Its energy hasn't been tested against measurement."], "values": {"unscreened_plasma_energy_of_free_electrons_eV": 6.01, "least_unscreened_plasma_energy_over_polarisations_eV": 4.95, "polarisation_of_plasmon_and_onset": "in the direction in which the crystal conducts best", "lowest_plasmon_eV": 17.15, "interband_onset_eV": null, "reflectance_percent": {"450 nm": 57, "550 nm": 56, "633 nm": 55, "650 nm": 55}, "permittivity_at_633_nm": {"ε1": -3.1, "ε2": 22}, "dip_in_reflectance": {"wavelength_nm": 650, "reflectance_percent": 55}, "interband_ε2": {"0.5 eV": 25, "0.75 eV": 34, "1 eV": 28, "1.25 eV": 31, "1.5 eV": 26, "2 eV": 22, "3 eV": 17, "5 eV": 7.1}, "plasmonic_quality_−ε1/ε2_at_633_nm": 0.14, "colour_CIELAB": {"L*": 80, "a*": 0, "b*": -1, "C*": 1}, "sunlight_absorbed_by_an_opaque_piece_percent": 37, "daylight_through_a_10_nm_film_percent": 21, "width_of_hyperbolic_range_eV": 0.0, "absorption_of_a_small_sphere_in_water_um2_per_um3": {"400 to 700 nm": 13, "700 to 1350 nm": 6.0}, "mean_interband_ε2_from_800_to_2500_nm": 30}, "structure": {"cell": {"a": 11.489, "b": 3.66, "c": 4.458, "beta": 108.71}, "sites": [["Pd", "2a", 0, 0, 0], ["Bi", "2d", 0, 0.5, 0.5], ["As", "4i", 0.2286, 0, 0.1606]], "relaxed_in": "r²SCAN", "starting_structure": "a calculated one from the Alexandria database"}, "ground_state": {"method": "r²SCAN", "program": "dft", "energy_above_hull_meV_per_atom": 102, "magnetic_order": "none"}, "notes_on_the_results": {"notes": ["The free electrons' plasma energy is 6.01 eV (6.5 at 4° from c, 6.4 along b and 5.0 nearly perpendicular to the bc plane). The plasmon is given for light polarised in the direction in which the crystal conducts best. That polarisation's ε₁ first rises through zero at 1.90 eV, but with an ε₂ of 14 that is too damped to count as a plasmon. The lowest zero that is sharp, or has little loss, is the plasmon at 17.15 eV.", "Up to 8 eV, the mean ε₂ of the transitions between bands has a local peak of 37 at 0.7 eV. For light polarised in the direction in which the crystal conducts best, the ε₂ of the transitions between bands is already over 1 at 0.3 eV, the lowest energy that is looked at, so no onset is given. A clear window, in which it stays under 1 just above the plasmon, is looked for only where the plasmon lies under 5 eV.", "At 633 nm, by axis, ε is −16 + 33i at 34° from a, 3.1 + 14i at 16° from c and 3.3 + 19i along b. Depending on the polarisation, the reflectance runs from 45 to 70%, a contrast of 26 points by the unrounded values.", "The absorption of a small sphere of it in water has no strong, clear peak between 0.5 and 5 eV, but rises to 78 μm² per μm³ by 5 eV. The sphere's plasmon needs ε₁ near −3.5 and a small ε₂.", "From 1.64 eV to 3.16 eV, ε₁ is negative for one polarisation and positive for another, and that is the widest of several such stretches. But to count as hyperbolic it has to be larger in size than ε₂ in both, and no such range is 0.05 eV wide. Within that stretch it comes nearest at 2.40 eV, where ε is −15 + 24i at 29° from a and 3.7 + 15i at 11° from c."]}, "run_times": {"this_property": ["r²SCAN single point with independent-particle optics (4 atoms, 720 k-points, 180-point k-mesh for the optics, 64 bands, k·p interpolation between the k-points): 43 s on 4 vCPUs (Intel Xeon)."]}}